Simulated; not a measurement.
{"formula": "Pb", "space_group": "Fm-3m", "property": "the elastic constants, and the bulk, shear and Young's moduli, in a hybrid", "method": {"name": "small strains in a hybrid, starting from the crystal as relaxed in B3LYP", "program": "dft", "run_in": "B3LYP", "as_run": ["The DFT code strained the relaxed crystal in B3LYP. Its stresses are corrected for a coarse k-mesh by runs of r²SCAN. r²SCAN has next to no gap there, so that correction is rough. With unscreened exchange a metal's shear constants may be further off."], "in_general": "The crystal is strained slightly along each independent direction, in the hybrid that relaxed it and its own magnetic order. Each cell's atoms are relaxed on a coarse k-mesh, and r²SCAN's change of stress on a fine one corrects for that, except in a magnetic or correlated insulator, or where a strain nearly closes r²SCAN's gap. The moduli are Hill's means at 0 K. The DFT code relaxes the crystal and each strained cell's atoms, and gives the stresses. Our own scripts combine them and fit the constants.", "caveats": ["Those differ slightly, which adds to the error of any difference between the runs, and can by itself fail a check."]}, "caution": "Some of these results are doubtful; see the notes after them.", "values": {"bulk_modulus_in_GPa": 38, "shear_modulus_in_GPa": 9, "Young's_modulus_in_GPa": 26}, "structure": {"cell": {"a": 5.098}, "sites": [["Pb", "4a", 0, 0, 0]], "relaxed_in": "B3LYP", "starting_structure": "a measured one from the Crystallography Open Database"}, "notes_on_the_results": {"notes": ["The DFT code strained the relaxed crystal in B3LYP. Its stresses are corrected for a coarse k-mesh by runs of r²SCAN. r²SCAN has next to no gap there, so that correction is rough. With unscreened exchange a metal's shear constants may be further off.", "Elastic constants in GPa (atoms relaxed under strains of about 2%): C₁₁ = 47.6, C₁₂ = 33.4, C₄₄ = 11.5.", "A polycrystal, by Hill's mean: bulk modulus 38.1 GPa, shear modulus 9.5 GPa, Young's modulus 26.3 GPa, Poisson's ratio 0.39.", "With 2,000 k-points on the coarse mesh in place of 1,331, the bulk and shear moduli are 38.7 and 8.0 GPa, and single strains' stiffnesses move by up to 21%.", "Held at the hybrid's lattice and not its own, and with its atoms relaxed, r²SCAN gives a bulk modulus of 32.9 GPa and a shear modulus of 8.7 GPa."], "on_the_method": {"caveats": ["With 2,000 k-points on the coarse mesh in place of 1,331, the bulk and shear moduli are 38.7 and 8.0 GPa, and single strains' stiffnesses move by up to 21%."]}}, "run_times": {"this_calculation": ["r²SCAN relaxation in a fixed cell for the elastic constants (1 atom, 23×23×23 k-mesh, 1 step): 5 s on 4 vCPUs (AMD EPYC).", "r²SCAN relaxation in a fixed cell for the elastic constants, 2 runs (1 atom, 23×23×23 k-mesh, 1 step): 9 to 13 s each on 16 vCPUs (Intel Xeon).", "B3LYP relaxation in a fixed cell for the elastic constants, 2 runs (1 atom, 11×11×11 k-mesh, 1 step): 33 to 52 s each on 16 vCPUs (Intel Xeon).", "r²SCAN single point for the elastic constants, 4 runs (1 atom): from 5 s (11×11×11 k-mesh) to 5 s (2,000 k-points) on 4 vCPUs (AMD EPYC), summing to 20 s.", "r²SCAN single point for the elastic constants, 2 runs (1 atom, 23×23×23 k-mesh): 9 to 11 s each on 4 vCPUs (AMD EPYC).", "B3LYP single point for the elastic constants, 2 runs (1 atom, 2,000 k-points): 34 s each on 16 vCPUs (AMD EPYC).", "Together these used 50 vCPU-minutes."]}}